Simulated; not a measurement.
{"formula": "La2RhBi4", "space_group": "P-4m2", "property": "plasma frequency and Fermi velocity", "method": {"name": "r²SCAN+rVV10", "program": "The DFT code and BoltzTraP2 26.3.1", "known_error": "In our tests on 28 metals, its plasma frequencies missed the measured ones by 13% in the median and were mostly too high, most of all in the magnets Fe and FeSn, at 1.7 and 2.6 times the measured."}, "notes": ["BoltzTraP2 interpolated the bands from 4350 irreducible k-points. The sums over the Fermi surface are at 300 K, without spin–orbit coupling. The plasma frequency is Drude's, unscreened. All electrons are taken to have one mean free path λ, which isn't calculated. Correlations that make electrons heavier are left out."], "structure": {"cell": {"a": 4.63, "c": 9.824}, "sites": [["La", "2g", 0, 0.5, 0.2291], ["Rh", "1a", 0, 0, 0], ["Bi", "1c", 0.5, 0.5, 0.5], ["Bi", "1d", 0, 0, 0.5], ["Bi", "2g", 0, 0.5, 0.8638]], "relaxed_in": "r²SCAN+rVV10", "starting_structure": "a calculated one, made by putting other elements into a structure from the Materials Project or the Crystallography Open Database and relaxing it with the learned potential PET-OMat"}, "values": {"plasma_frequency_eV": 3.46, "rms_fermi_velocity_1e5_m_per_s": 4.05, "resistivity_times_mean_free_path_1e-16_ohm_m2": 19.5, "lowest_plasma_frequency_eV": 1.1, "highest_plasma_frequency_eV": 4.16, "resistivity_times_mean_free_path_along_best_axis_1e-16_ohm_m2": 13.7, "resistivity_times_mean_free_path_along_worst_axis_1e-16_ohm_m2": 136}, "ground_state": {"method": "r²SCAN+rVV10", "program": "dft", "energy_above_hull_meV_per_atom": 80, "magnetic_order": "none"}, "notes_on_the_results": {"notes": ["The plasma frequency is 4.16 eV in the ab plane and 1.10 along c, with a root mean square of 3.46. On their own k-mesh, these sums have 0.84 states per eV and atom at the Fermi level.", "The resistivity times λ is 13.7 × 10⁻¹⁶ Ω m² in the ab plane and 136 along c, with a harmonic mean of 19.5."]}, "run_times": {"this_property": ["r²SCAN+rVV10 single point with band energies (7 atoms, 216 k-points, bands at 50 k-points): 24 s on 4 vCPUs (AMD EPYC).", "r²SCAN+rVV10 single point with band energies, 12 runs (7 atoms, 216 k-points): from 15 s (bands at 105 k-points) to 62 s (bands at 1,575 k-points) on 16 vCPUs (AMD EPYC), summing to 6.4 min.", "BoltzTraP2, band interpolation and Boltzmann transport, 5 runs (7 atoms, 6 bands): from 4 s (252 irreducible k-points) to 22 s (1,575 irreducible k-points) on 4 vCPUs (AMD EPYC), summing to 42 s.", "BoltzTraP2, band interpolation and Boltzmann transport (7 atoms, 6 bands, 4,350 irreducible k-points): 1.9 min on 32 vCPUs (AMD EPYC).", "Together these used 2.8 vCPU-hours."]}}